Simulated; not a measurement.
{"formula": "Cr3NbS8", "space_group": "R-3m", "property": "magnetic ground state among collinear orders", "method": {"name": "r²SCAN", "program": "dft", "known_error": "On metals of V to Ni other than oxides and halides in our tests, it told rightly whether a magnet has a net moment or is an antiferromagnet in 82 of 96, made strong magnets' net moments 14% too large on average, and gave moments to 13 of 22 that have no magnetic order. Its competing phases and elements may have used any of our builds. Put on one zero, their energies agreed within 0.13 meV per atom in nine of ten, but about one magnetic run in fifty ended in another state."}, "notes": ["The moments are spins alone, and a site's is that within a sphere whose radius is about 0.4 of its atom's shortest bond.", "A label such as S1 counts that element's sites, in the structure's order.", "The polarisation is averaged over about 0.1 eV.", "Moments that are too large can reverse the polarisation's sign, as they do in iron.", "In our tests r²SCAN made most magnetic metals' net moments too large, a few by over half. A weak moment can be several times too large, and even a large one may not be real.", "Without a U, r²SCAN can turn an insulating sulfide or selenide with moments into a metal, as r²SCAN did GaV₄S₈ in our tests, though most such metals had no gap in HSE06 either."], "caution": "Some of these results are doubtful; see the notes after them.", "structure": {"cell": {"a": 6.913, "c": 16.404}, "sites": [["Cr", "9d", 0.5, 0, 0.5], ["Nb", "3a", 0, 0, 0], ["S", "6c", 0, 0, 0.2451], ["S", "18h", 0.1671, 0.8329, 0.5802]], "relaxed_in": "r²SCAN", "starting_structure": "a calculated one from the Materials Project"}, "values": {"magnetic_order": "ferromagnetic", "kind_of_order_is_decided_in_this_method": true, "net_moment_μB_per_formula_unit": 7.09, "magnetisation_T": 0.36, "site_moments_μB": {"Cr": 2.53, "Nb": 0.07, "S1": -0.19, "S2": -0.14}, "spin_polarisation_at_fermi_level_percent": 84, "list_of_orders": [{"order": "parallel spins", "energy_meV_per_magnetic_atom": 0}, {"order": "spins opposed in none of the Cr–Cr pairs at 3.46 Å, half at 5.82 Å and none at 5.99 Å", "energy_meV_per_magnetic_atom": 19.2}, {"order": "spins opposed in none of the Cr–Cr pairs at 3.46 Å, all at 5.82 Å and none at 5.99 Å", "energy_meV_per_magnetic_atom": 36}, {"order": "spins opposed in 1/3 of the Cr–Cr pairs at 3.46 Å, 1/3 at 5.82 Å and 2/3 at 5.99 Å", "energy_meV_per_magnetic_atom": 47}]}, "ground_state": {"method": "r²SCAN", "program": "dft", "energy_above_hull_meV_per_atom": 111}, "notes_on_the_results": {"notes": ["By their coarse meshes of k-points, the list's energies can be several meV off.", "This is the lowest state found from nine collinear starts. The list's distances and energies, per Cr, are from rougher runs with fewer k-points, on the structure relaxed from parallel spins. With the full k-points, and relaxed only where that promised a gain, the best other state of short period (spins opposed in none of the pairs at 3.46 Å, all at 5.82 Å and none at 5.99 Å) lies 35 meV per Cr higher. An order that turns over less often, as with two layers up and two down, or unevenly, as with one spin in four, lies closer to parallel spins, at +17.1 meV per Cr with the full k-points, but isn't counted as the best other state. The list leaves out further states, from +65 up."]}}